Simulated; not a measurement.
{"formula": "LaAuSe", "space_group": "P4/nmm", "property": "relaxed structure and formation energy", "method": {"name": "r²SCAN+rVV10", "program": "our DFT code"}, "notes": ["A learned potential took the relaxation's first steps, and DFT finished it. No distortion of lower symmetry was looked for, except any that an order of spins or orbitals brings, so the crystal may be unstable against one.", "The values with spin–orbit coupling rest on a further run, with no atom moved. All the others leave it out. In our tests on six compounds, our DFT code and VASP differed by 0.01 eV per atom on average in the coupling's effect on the formation energy.", "The hull is built from a list of measured and predicted phases of these elements, in the same method. Most of those were relaxed by a learned potential and then loosely by DFT, which in a few left the potential's cell as it was.", "In our tests the cohesive energies of 22 transition metals missed by 0.4 eV per atom on average, and a compound carries its elements' errors in proportion.", "The states at the Fermi level are averaged over about 0.1 eV.", "The formation energy is relative to double hcp La, fcc Au and trigonal Se.", "Our list of phases has no other structure of this formula, so none was compared."], "structure": {"origin_choice": 2, "cell": {"a": 4.221, "c": 8.53}, "sites": [["La", "2c", 0.25, 0.25, 0.2801], ["Au", "2a", 0.75, 0.25, 0], ["Se", "2c", 0.25, 0.25, 0.6412]], "relaxed_in": "r²SCAN+rVV10", "before_relaxation": {"source": "a calculated one from the Alexandria database", "space_group": "P4/nmm", "origin_choice": 2, "cell": {"a": 4.247, "c": 8.615}, "sites": [["La", "2c", 0.25, 0.25, 0.2831], ["Au", "2a", 0.75, 0.25, 0], ["Se", "2c", 0.25, 0.25, 0.641]]}}, "values": {"formation_energy_eV_per_atom": -1.577, "energy_above_hull_meV_per_atom": 66, "cohesive_energy_eV_per_atom": 5.16, "band_gap_eV": 0.0, "states_at_fermi_level_per_eV_per_atom": 0.16, "unenhanced_sommerfeld_coefficient_mJ_per_K2_per_mol_of_atoms": 0.39, "density_g_per_cm3": 9.07, "volume_Å3_per_atom": 25.33, "magnetic_order": "none", "formation_energy_with_spin_orbit_eV_per_atom": -1.563, "band_gap_with_spin_orbit_eV": 0.0, "states_at_fermi_level_with_spin_orbit_per_eV_per_atom": 0.16, "dimensions_of_bonding": 3, "is_polar": false, "nearest_neighbours_Å": {"Au–Au": 2.98, "La–Se": 3.06}, "neighbours": {"La": "5 Se (4 at 3.06 and 1 at 3.08 Å) and 4 Au at 3.19 Å", "Au": "4 Au at 2.98 Å and 4 La at 3.19 Å", "Se": "5 La (4 at 3.06 and 1 at 3.08 Å) [SeLa₅ square pyramid]"}, "lowest_mixture_of_other_formulas": [{"formula": "La2Se3", "space_group": "Pnma", "share_of_atoms": 0.556, "formation_energy_eV_per_atom": -2.356, "structure_is_by_analogy": true}, {"formula": "LaAu3", "space_group": "Cmcm", "share_of_atoms": 0.444, "formation_energy_eV_per_atom": -0.751, "structure_is_from": "our own calculations"}], "energy_above_that_mixture_meV_per_atom": 66}, "notes_on_the_results": {"notes": ["Through its 5 Se, La shares edges with 8 La, and corners with 4 La (La–Se–La 155°). That count leaves out Au.", "No lower state came from starting with parallel spins.", "It has no gap, as the valence and conduction bands overlap, by at least 0.28 eV.", "With spin–orbit coupling it has no gap, as the valence and conduction bands overlap by at least 0.27 eV. Without it there is none, as they overlap by at least 0.28 eV. The two overlaps come from different k-points, so a change in them needn't all be the coupling's."], "on_the_method": {"known_error": "On compounds with a large volume per atom in our tests, it missed measured formation enthalpies by 0.06 eV per atom and volumes by 1.7% on average. Its competing phases and elements may have used any of our builds. Put on one zero, their energies agreed within 0.13 meV per atom in nine of ten, but about one magnetic run in fifty ended in another state."}}, "run_times": {"relaxation_and_ground_state": ["The learned potential PET-MAD, first guess at the structure, which DFT may not use (6 atoms): 9 s on 4 vCPUs (Intel Xeon).", "Our DFT code, r²SCAN+rVV10 single point, 5 runs (6 atoms): from 7 s (196 k-points, light settings) to 11 s (576 k-points) on 4 vCPUs (AMD EPYC), summing to 46 s.", "Our DFT code, r²SCAN+rVV10 relaxation (6 atoms, 216 k-points, 5 steps): 14 s on 4 vCPUs (AMD EPYC).", "Our DFT code, r²SCAN+rVV10 single point with band energies, 2 runs (6 atoms, 294 k-points): 8 s (bands at 148 k-points) and 13 s (bands at 470 k-points) on 16 vCPUs (AMD EPYC).", "Our DFT code, r²SCAN+rVV10 single point with band energies, 2 runs (6 atoms, 294 k-points): 10 s (bands at 41 k-points) and 10 s (bands at 17 k-points) on 4 vCPUs (AMD EPYC).", "Our DFT code, r²SCAN+rVV10 single point with density of states (6 atoms, 128 k-points, 1,024-point k-mesh for the density of states): 14 s on 4 vCPUs (AMD EPYC).", "Our DFT code, r²SCAN+rVV10+SOC single point with density of states (6 atoms, 128 k-points, 1,024-point k-mesh for the density of states): 15 s on 16 vCPUs (AMD EPYC).", "Our DFT code, r²SCAN+rVV10+SOC single point with band energies (6 atoms, 128 k-points, bands at 12 k-points): 8 s on 16 vCPUs (AMD EPYC).", "Together these used 19 vCPU-minutes."]}}